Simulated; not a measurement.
{"formula": "Rb", "space_group": "Fddd", "property": "electric field gradients and quadrupole couplings", "method": {"name": "r²SCAN", "program": "dft", "known_error": "In our tests on 74 crystals, 83 quadrupole couplings of various elements lay typically 10% from the measured ones, and within 25% four times in five, though small ones can be far off."}, "notes": ["The gradients are for atoms at rest. Vzz is the tensor's principal value of largest size. A coupling is the size of eQVzz/h, for the isotope's tabulated quadrupole moment Q (Stone, IAEA, INDC(NDS)-0833, 2021)."], "caution": "Some of these results are doubtful; see the notes after them.", "values": {"sites": {"Rb": {"Vzz_1e21_V_per_m2": -0.52, "asymmetry": 1.0, "isotope": "87Rb", "quadrupole_coupling_size_MHz": 1.67, "highest_NQR_line_MHz": 0.962}}}, "structure": {"origin_choice": 2, "cell": {"a": 4.892, "b": 17.83, "c": 17.853}, "sites": [["Rb", "16f", 0.125, 0.2544, 0.125]], "relaxed_in": "r²SCAN", "starting_structure": "a calculated one from the Materials Project"}, "ground_state": {"method": "r²SCAN", "program": "dft", "energy_above_hull_meV_per_atom": 61, "magnetic_order": "none"}, "notes_on_the_results": {"notes": ["Where the asymmetry is near 1, Vzz's sign and axis say little.", "The remaining notes are on the crystal's structure and ground state.", "Another structure of this formula, a measured one (COD 9012877) in space group Im-3m, lies 60 meV per atom below the crystal."]}, "run_times": {"this_property": ["r²SCAN single point with electric field gradients, 2 runs (4 atoms): 8 s (1,029 k-points) and 21 s (3,000 k-points) on 16 vCPUs (AMD EPYC)."]}}